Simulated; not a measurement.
{"material": "amorphous SrTiO₃", "defect": "interstitial F", "method": "These results are calculated by density functional theory, in the hybrid HSE06 unless a key names another functional. The film is modelled by 6 periodic cells, with no surface, which were chosen from 8 for a low energy and a wide gap. First the learned potential PET-MAD-S 1.6 quenched them from the melt at about 60 K/ps, with springs to keep hot anions from pairing. r²SCAN then aged each by keeping whichever of over 100 local disturbances lowered it, and r²SCAN+rVV10 relaxed it to zero stress. Plain r²SCAN then relaxed its atoms once more. Each site is a random hollow of a cell. The film only relaxes about the defect, and isn't melted or annealed with it, so an impurity that was there during growth may be bonded otherwise. The search can move the defect by a bond or more, and to another place at each charge. Our plane-wave PAW DFT code relaxed each charge at fixed volume and spin, first in r²SCAN (500 eV) from distorted starts and from the neighbouring charges' structures, and then in HSE06 (450 eV) from the best of those, at Γ. Spin–orbit coupling and zero-point motion are left out. Charged cells have Kumagai and Oba's correction, and vertical levels that of Gake et al., both in our own code, with the film's dielectric constants from perturbation theory in r²SCAN, at Γ in one to three of its cells.", "known_error": "In our tests, mostly on vacancies, H and main-group guests in oxides and nitrides, a site's thermodynamic level in HSE06 moved by 0.05 eV in VASP at the same structures (root mean square), by 0.2 in a cell four times as large, and by 0.2 with 60% more starts, which moved a mean of six sites by 0.1. Most hardly moved, and a few by 1 eV or more. Those starts moved HSE06's vertical levels by 0.4 eV, and formation energies in both HSE06 and r²SCAN by 0.2, apart from two sites in Si₃N₄. Where we compared them, HSE06's gaps of such cells lay from about 1.5 eV under measured ones (SiO₂ and AlN) to about 1 over (Nb₂O₅), so whether a level near an edge is in a real film's gap isn't settled.", "check_against_measurements": "In HSE06, eleven vertical levels in amorphous oxides were 0.9 eV from measured absorption, photoemission and detrapping energies (root mean square), which misses our bar of 0.6, though an absorption also has the attraction that these leave out. The error in a change was 1.2 eV, against 2.1 for predicting none. HSE06's thermodynamic levels in two silicate glasses failed against redox potentials in melts: under 80% of pairs were in order, and changes were worse than predicting none. A melt compensates each charge and these cells don't, and the errors follow the defect's charge, by about 1 eV for each unit.", "definitions": "A level is the Fermi level at which two relaxed charges are equal in energy, whatever barrier lies between them. A vertical level keeps the atoms of its first charge, and has no attraction between electron and hole. Each method's edges are its own highest filled and lowest empty levels of the same cell with nothing added. They can be tail states, and they and the film's own traps can lie on the miscoordinated atoms that a fast quench leaves. U is the level at which a charge gains an electron less that at which it loses one. It is given only at sites where every carrier is on or beside the defect, so its mean needn't be the difference of the mean levels. A carrier counts as spread if under about half of it lies in a sphere of 15 atoms' volume. So small a cell can't hold a shallow, hydrogen-like state. A state with no unpaired electron is spin-restricted. Each method has its own state of each charge, which is the lowest that it found, except that one with a spread carrier has to be 0.7 eV lower to count, and one with a carrier trapped elsewhere 0.5 eV. Charges that weren't tried can be lower, as the film itself can trap further carriers. A bond is any contact within 0.45 Å of the covalent radii's sum that no third atom bridges at over 80°. Formation energies have the Fermi level at the method's own valence edge, and exchange atoms with F₂ molecules. They leave out what the glass itself gained, where undoing the defect shows a gain. An atom's spin or share is that in its Voronoi cell.", "charges_tried": ["0", "−1"], "site": "2 of 6", "place_angstrom": [2.23, 4.99, 0.77], "the_host_cells_atoms_by_number_of_bonds_in_r2scan": {"O": {"3": 7, "4": 38, "5": 17, "6": 1}, "Sr": {"6": 3, "7": 11, "8": 7}, "Ti": {"5": 13, "6": 8}}, "structure_before_relaxing_made_from_the_r2scan_host": {"lattice_angstrom": [[11.534, 0.091, -0.098], [0.096, 11.229, 0.126], [-0.103, 0.135, 11.488]], "positions_angstrom": {"O1": [8.38, 7.95, 10.13], "O2": [4.61, 2.37, 6.83], "O3": [7.2, 2.28, 3.67], "O4": [6.76, 10.89, 2.74], "O5": [7.69, 5.24, 9.97], "O6": [11.36, -0.36, 6.58], "O7": [10.7, 9.31, 10.95], "O8": [5.67, 4.85, 3.62], "O9": [4.94, 5.02, 6.46], "O10": [11.54, 4.86, 2.62], "O11": [4.14, 9.87, 1.78], "O12": [8.51, 5.2, 7.33], "O13": [3.15, 4.48, 2.19], "O14": [4.56, 5.57, 9.33], "O15": [10.23, 6.51, 8.68], "O16": [1.41, 1.75, 7.36], "O17": [5.02, 7.64, 6.05], "O18": [3.76, 7.0, 0.78], "O19": [5.46, 4.65, 0.82], "O20": [0.33, 8.1, 3.6], "O21": [6.53, 7.17, 8.21], "O22": [9.81, 6.85, 0.97], "O23": [11.4, 7.83, 6.53], "O24": [1.62, 9.09, 1.48], "O25": [8.96, 10.91, 8.82], "O26": [3.19, 9.41, 5.49], "O27": [11.47, 4.99, 6.57], "O28": [7.62, 8.98, 4.73], "O29": [4.01, 6.8, 3.72], "O30": [1.6, 4.91, 4.54], "O31": [1.08, 2.58, 1.64], "O32": [8.16, 2.4, 9.45], "O33": [10.43, 3.26, 4.6], "O34": [7.47, 1.26, 6.22], "O35": [4.3, 1.91, 1.58], "O36": [8.81, 4.68, 2.22], "O37": [8.95, 0.12, 3.73], "O38": [-1.6, 1.86, 7.68], "O39": [2.69, 11.01, 11.24], "O40": [9.75, 9.31, 2.16], "O41": [7.08, 6.46, 5.16], "O42": [8.62, 1.1, 1.15], "O43": [3.93, 11.09, 7.53], "O44": [9.85, 6.05, 4.87], "O45": [2.6, 3.55, 10.88], "O46": [1.91, 8.58, 10.61], "O47": [6.22, 7.1, 2.01], "O48": [0.29, 2.51, 9.98], "O49": [0.62, 5.16, 0.01], "O50": [7.99, 9.84, 0.37], "O51": [10.23, 3.5, 0.21], "O52": [2.38, 2.31, 4.07], "O53": [5.19, 2.52, 10.67], "O54": [3.86, 8.23, 8.31], "O55": [6.14, 9.72, 6.91], "O56": [5.38, 0.42, 4.87], "O57": [0.51, 10.89, 3.69], "O58": [8.76, 8.02, 7.04], "O59": [0.46, 11.06, 9.52], "O60": [2.68, 6.05, 7.46], "O61": [5.0, 9.24, 10.86], "O62": [0.21, 11.08, 0.99], "O63": [6.3, 0.81, 8.45], "Sr64": [5.18, 9.21, 3.76], "Sr65": [6.05, 3.64, 8.62], "Sr66": [1.92, 0.25, 5.49], "Sr67": [8.41, 7.09, 3.1], "Sr68": [1.54, 6.69, 1.9], "Sr69": [2.83, 1.34, 9.32], "Sr70": [2.33, 0.44, 1.95], "Sr71": [2.2, 6.3, 9.93], "Sr72": [10.47, 1.81, 2.69], "Sr73": [7.65, 3.33, 0.41], "Sr74": [10.14, 9.52, 5.13], "Sr75": [10.64, 9.05, 8.55], "Sr76": [5.95, 6.85, 10.92], "Sr77": [9.91, 0.92, 10.69], "Sr78": [8.11, 4.1, 5.07], "Sr79": [2.45, 3.83, 6.55], "Sr80": [1.92, 7.34, 5.42], "Sr81": [4.8, 2.63, 3.85], "Sr82": [10.02, 4.0, 8.96], "Sr83": [5.58, 0.08, 0.41], "Sr84": [6.84, 9.65, 9.26], "Ti85": [10.31, 6.44, 6.81], "Ti86": [1.03, 10.15, 11.15], "Ti87": [4.27, 9.33, 6.96], "Ti88": [4.43, 6.47, 7.77], "Ti89": [-0.35, 4.73, 4.76], "Ti90": [0.15, 9.56, 2.52], "Ti91": [4.87, 5.97, 2.19], "Ti92": [7.12, 8.12, 6.22], "Ti93": [3.61, 8.89, 0.33], "Ti94": [4.18, 3.4, 11.87], "Ti95": [9.34, 8.48, 0.13], "Ti96": [5.41, 0.78, 6.79], "Ti97": [8.18, 6.44, 8.71], "Ti98": [11.46, 0.96, 7.76], "Ti99": [0.76, 3.48, 11.42], "Ti100": [7.25, 0.69, 4.36], "Ti101": [10.25, 5.04, 1.25], "Ti102": [8.2, 1.19, 8.06], "Ti103": [8.43, 10.74, 2.06], "Ti104": [5.31, 6.03, 5.0], "Ti105": [1.8, 3.7, 3.04], "F106": [2.23, 4.99, 0.77]}}, "gap_in_hse06_ev": 5.0, "gap_in_r2scan_ev": 3.65, "levels": [{"charges": "0/−1", "above_valence_edge_in_hse06_ev": 0.89, "below_conduction_edge_in_hse06_ev": 4.11, "above_valence_edge_in_r2scan_ev": 0.14, "notes_on_hse06": ["Here the spin changes on the atoms beside the F, and hardly on the F itself."]}], "vertical_levels": [{"from_charge": "0", "to_charge": "−1", "above_valence_edge_in_hse06_ev": 2.92, "below_conduction_edge_in_hse06_ev": 2.08}], "states_in_hse06": [{"charge": "0", "unpaired_electrons": 1, "carriers": "on or beside the defect", "lowest_of_the_charges_tried_at_fermi_levels": "below 0.89 eV", "formation_energy_in_hse06_ev": -2.02, "formation_energy_in_r2scan_ev": -2.19, "bonds_of_the_added_F": "Sr at 2.32, Sr at 2.35, Sr at 2.36 Å", "atoms_with_most_spin": [{"atom": "O2", "spin": 0.78, "from_the_added_atom_angstrom": 2.9, "bonds": "Ti at 2.04, Sr at 2.60, Sr at 2.73, Sr at 2.73 Å"}, {"atom": "O34", "spin": 0.24, "from_the_added_atom_angstrom": 4.8, "bonds": "Ti at 1.98, Ti at 2.03, Ti at 2.07 Å"}], "other_minima": [{"uncorrected_energy_over_this_in_hse06_ev": -0.26, "unpaired_electrons": 1, "carriers": "some trapped elsewhere in the film"}], "unpaired_electrons_tried_in_either_method": [1], "starts": {"HSE06": 2, "r²SCAN": 20}, "largest_force_ev_per_angstrom": 0.035, "relaxed_positions_of_atoms_that_moved_over_0.15_angstrom": {"O2": [6.09, 2.51, 6.34], "O3": [7.32, 2.19, 3.65], "O9": [4.78, 5.11, 6.49], "O14": [4.56, 5.76, 9.38], "O34": [7.68, 0.86, 6.15], "O37": [9.03, 0.02, 3.59], "O43": [4.07, 11.28, 7.25], "O53": [5.32, 2.57, 10.81], "O54": [3.85, 8.4, 8.25], "O56": [5.5, 0.31, 4.77], "O60": [2.62, 6.18, 7.58], "Sr69": [2.63, 1.42, 9.37], "Sr79": [2.24, 3.94, 6.68], "Ti96": [5.71, 0.54, 6.7], "Ti100": [7.34, 0.57, 4.22], "Ti103": [8.49, 10.7, 1.93], "F106": [3.94, 2.79, -3.4]}}, {"charge": "−1", "unpaired_electrons": 0, "lowest_of_the_charges_tried_at_fermi_levels": "above 0.89 eV", "formation_energy_in_hse06_ev": -1.12, "formation_energy_in_r2scan_ev": -2.06, "correction_included_in_hse06_ev": 0.07, "bonds_of_the_added_F": "Sr at 2.30, Sr at 2.30, Sr at 2.36 Å", "unpaired_electrons_tried_in_either_method": [0], "starts": {"HSE06": 1, "r²SCAN": 13}, "largest_force_ev_per_angstrom": 0.021, "relaxed_positions_of_atoms_that_moved_over_0.15_angstrom": {"O2": [5.3, 2.49, 6.39], "O9": [4.83, 5.17, 6.55], "O14": [4.56, 5.85, 9.41], "O34": [7.66, 0.91, 6.18], "O37": [9.03, 0.03, 3.61], "O43": [4.02, 11.28, 7.32], "O45": [2.6, 3.52, 11.12], "O53": [5.31, 2.54, 10.83], "O54": [3.91, 8.46, 8.25], "O56": [5.5, 0.29, 4.77], "O60": [2.65, 6.23, 7.56], "Sr65": [5.87, 3.65, 8.62], "Sr69": [2.64, 1.36, 9.35], "Sr79": [2.39, 3.93, 6.64], "Ti87": [4.32, 9.47, 6.86], "Ti88": [4.4, 6.65, 7.83], "Ti96": [5.62, 0.8, 6.66], "Ti100": [7.35, 0.57, 4.31], "F106": [3.64, 3.18, -2.95]}}]}